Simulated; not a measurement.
{"material": "amorphous Be₀.₆Ti₀.₄O₁.₄ on 4H-SiC", "family": "amorphous insulators on GaN and silicon carbide", "design": {"channel": "4H-SiC", "host": "Be", "guest": "Ti", "share": 0.4, "nitrogen": 0}, "what": "band alignment of amorphous Be₀.₆Ti₀.₄O₁.₄ on 4H-SiC(0001)", "method": "The line-up is the mean of 10 stacks in r²SCAN, and the insulator's edges are the median of 6 vibrating cells in dielectric-dependent PBE0. All were quenched with the learned potential PET-MAD. The channel's edges are HSE06's, with spin–orbit coupling. The code is our DFT code, but for the channel's lattice and spin–orbit shift and the permittivity, which are VASP's. The interfaces are abrupt, with no interlayer. A stack has a gap if r²SCAN gives it over 0.3 eV at its one k-point. The others are averaged in, and the barriers are unsound if they are the majority. The optical permittivity is from r²SCAN in VASP.", "check_against_measurements": {"summary": "Barriers for holes were compared with 18 photoemission values from three groups, mostly of simple oxides on GaN. A change of insulator within one group's values was 0.63 eV off, against 1.03 eV for predicting no change, but among the metal oxides alone it was hardly better than predicting no change. Barriers for electrons failed the same check (1.6 eV off, no better than no change), and oxynitrides, the interface's own dipole and the other properties are unchecked.", "properties": {"barrier for holes": {"bar": "missed, with an error in a change of 0.63 eV, where 0.5 was allowed and predicting no change gives 1.03", "least_change_taken_as_resolved": "0.65 eV"}}, "failed": {"barrier for electrons": "an error in a change of 1.63 eV, against a bar of 0.50 and 1.60 for predicting no change"}}, "known_limit": "Against 12 measured cases on GaN and SiC, ten of this method's conduction edges were within about 0.8 eV, as often high as low. MgO's was about 3 eV too low, and that of an oxide of Al and Ti 1.5 eV too high. So a change in the barrier for electrons between insulators was no better than predicting none.", "caveats": ["By our own rule, a cell is partly crystallised if its cations' strongest Bragg peak is over half a perfect crystal's. Glassy ones have 0.15 to 0.4 of it, and some lie between.", "The hybrid's gaps of these glasses can miss those of real films by about 2 eV either way. Silica's is 9.9 eV against a measured 8.9 (Afanas'ev and Stesmans, 2000), and MgO's barriers on GaN are 2.3 eV for holes and 0.1 for electrons, against a measured 1.2 and 2.8 (Supardan and colleagues, 2019)."], "percent_of_stacks_with_a_gap": 100.0, "channel_gap_ev": 3.137, "values": {"electron_barrier_ev": -0.167, "hole_barrier_ev": 2.292, "insulator_gap_ev": 5.262, "density_g_cm3": 2.994, "optical_permittivity": 3.833}, "standard_errors_of_sampling": {"electron_barrier_ev": 0.079, "hole_barrier_ev": 0.089, "insulator_gap_ev": 0.113, "density_g_cm3": 0.051, "optical_permittivity": 0.082}, "partly_crystallised_but_counted_with_the_rest": {"stacks": "0 of 10", "cells_of_the_glass": "0 of 6"}, "definitions": "The barrier for holes is the channel's valence edge less the insulator's, and that for electrons is the insulator's conduction edge less the channel's. By our own rule, the glass's valence edge passes over one filled level for every 20 anions, which in oxides usually puts it 0.2 to 0.7 eV under the highest, and with nitrogen can put it further. Its conduction edge passes over up to as many empty levels that are spread over fewer than ten atoms.", "run_times": ["r²SCAN and HSE06 on the channel's crystal in our DFT code (8 atoms): 8 s on 16 vCPUs (Intel Xeon).", "melt, quench and vibrations of the glass with PET-MAD, 6 runs (120 atoms): 2,439 to 3,404 s each on 4 vCPUs (AMD EPYC).", "r²SCAN relaxation of the glass in our DFT code, 6 runs (120 atoms): 126 to 853 s each on 16 vCPUs (AMD EPYC, Intel Xeon).", "levels of the glass in our DFT code, once with HSE06 and twice with dielectric-dependent PBE0, 6 runs (120 atoms): 189 to 798 s each on 16 vCPUs (AMD EPYC, Intel Xeon).", "melt and quench of the insulator on the channel with PET-MAD, 10 runs (295 atoms): 785 to 1,847 s each on 16 vCPUs (AMD EPYC, Intel Xeon).", "r²SCAN relaxation of the stack in our DFT code, 10 runs (391 atoms): 169 to 336 s each on 16 vCPUs (AMD EPYC, Intel Xeon)."]}